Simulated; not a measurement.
{"material": "amorphous SiO₂/largely crystalline HfO₂ with an oxide layer of 50% Sn and 50% W, at 10.9×10¹⁴ cations/cm²", "family": "thinner and thicker dipole layers between amorphous silica and largely crystalline hafnia", "design": {"dopant": "W", "codopant": "Sn", "share": 50, "cations": 12}, "added_cations_1e14_per_cm2": {"Sn": 5.44, "W": 5.44}, "method": "Learned potentials made this structure. NEP89 quenched the two films, and PET-MAD relaxed them, and then, with every mass set to 25 u, melted the middle of the stack at 5000 K, held it at 3200 K for 4.5 ps, cooled it to 1400 K in 9 ps and then to 100 K, and relaxed it. r²SCAN at 500 eV (PAW, Γ point, dipole correction) then relaxed it for up to 12 steps, towards 0.12 eV/Å. Atoms tagged 0 stayed where the potentials put them, and those tagged 2 moved as one body. The undoped stacks' and crystalline oxides' values were calculated beforehand in the DFT code, with the same PAW files. A threshold shift is the vacuum step of a blank, which is the same stack with a layer of HfO₂, less this stack's. The blank's layer has as many cations as this one. What HSE06 adds to the blank is taken from a blank with eight. No cell was tested for whether bonds still join the silica to the hafnia.", "check_against_measurements": "At this dose the method failed its check. With La, Al and Y, mean shifts from the blank were 0.37 V off, where predicting no shift gives 0.29, though the three came out in the measured order. From the stack with no layer, which wasn't the check's zero, they were 0.20 V off. The measured values were interpolated or scaled from other doses, and the other elements and quantities are unchecked at this one. No measured shift was compared for Sn. No measured shift was compared for W.", "limits": "There is no silicon channel, gate metal or fixed charge, and the layer was put at the interface by hand. The potentials have no explicit long-range electrostatics. PET-MAD's energies favour large dipoles more than r²SCAN's do, so it probably exaggerates differences between layers. The slab's free faces can set its gap. The melt's height is fixed by an assumed volume for each oxide, which the added thickness mostly repeats.", "note": "This is one small glass. Its step scatters from glass to glass by 0.6 to 1.2 V, depending on the layer, so only the mean of many is a prediction. A state's shares are as the DFT code divides it among the atoms, and another division would give other shares.", "zero_of_the_shifts": "The blank only adds HfO₂ to HfO₂, which should shift nothing, yet its vacuum step lies 0.41 ± 0.05 V from that of the stack with no layer, for an unknown cause. So the zero of these shifts is unsure by about that much, and those from the blank were mostly more negative than the measured ones.", "threshold_shift_of_all_cells_V": {"mean": -0.424, "standard_error": 0.084, "cells": 115, "mean_from_the_stack_with_no_layer": -0.031}, "r2SCAN": {"vacuum_step_hafnia_less_silica_eV": -2.585, "slab_gap_eV": 2.588, "highest_filled_state_shares": {"Si": 0.01, "O": 0.97, "Hf": 0.0, "Sn": 0.02, "W": 0.0}, "lowest_empty_state_shares": {"Si": 0.01, "O": 0.4, "Hf": 0.04, "Sn": 0.03, "W": 0.52}, "threshold_shift_V": 0.65, "largest_force_left_eV_per_angstrom": 0.102, "dopants": {"Sn": {"effective_coordination_number": 4.84, "oxygen_bond_angstrom": 2.005, "share_of_its_oxygens_on_Si": 0.52, "share_of_its_oxygens_on_Hf": 0.41}, "W": {"effective_coordination_number": 5.0, "oxygen_bond_angstrom": 1.874, "share_of_its_oxygens_on_Si": 0.19, "share_of_its_oxygens_on_Hf": 0.69}}, "Si_O_Si_bridges": 37, "oxygens_on_one_Si": 22, "O_O_bonds": 0}, "structure_from_the_learned_potentials": {"cell_angstrom": [10.5, 10.5, 32.0], "elements": "Si O Si Si Si O O Si O O Si O O O O O Si O Si O O O O Si O Si Si O O O O Si O O O Si Si Si O O O Si Si Si Si O Si O O O O O O Si O O Si O O O O O O O O O Si O O Si O O Hf Hf O O O O Hf O Hf O O O O O O O Hf O O O O Hf Hf O O O Hf Hf O O Hf Hf O O O Hf O O O O O O O Hf Hf O Hf O O O O O O O O Hf O Hf O Hf Hf O O Hf O Hf O Hf O Hf Hf O Sn W O O O O O O O O W O O W O O O O Sn O O W O W O O O O O O O W O O O Sn O Sn O Sn Sn O", "tags": "000101000001100001110101011000110100001110110110101011000011010011101011212221211122111211212222122122212211221122212211112211121211211221221111111111111111111111111111111111111111111111", "positions_angstrom": [[4.517, 4.554, 6.317], [3.075, 4.313, 7.01], [4.161, 9.939, 6.334], [2.687, 0.48, 14.974], [8.043, 7.101, 6.4], [4.299, 0.78, 10.349], [4.951, 3.144, 5.66], [3.866, 0.668, 8.815], [1.1, 3.578, 8.677], [8.564, 9.489, 8.766], [5.426, 1.963, 6.677], [5.438, 3.094, 14.418], [0.337, 8.871, 12.933], [9.339, 2.092, 8.405], [1.422, 2.11, 6.57], [8.844, 5.83, 5.803], [1.598, 0.598, 7.15], [8.118, 3.335, 12.734], [3.496, 8.949, 12.842], [8.175, 7.662, 10.697], [9.036, 8.365, 6.462], [2.434, 5.187, 13.928], [6.899, 2.22, 7.243], [4.585, 2.666, 15.718], [2.257, 0.732, 8.629], [5.331, 5.435, 11.223], [9.038, 8.967, 10.216], [7.51, 6.721, 7.897], [4.508, 1.939, 8.031], [8.569, 0.456, 6.508], [3.18, 3.428, 15.998], [4.544, 7.058, 17.163], [5.689, 4.797, 7.424], [5.099, 8.747, 12.909], [2.621, 10.382, 6.115], [6.006, 6.187, 8.196], [9.541, 4.578, 6.519], [8.461, 1.982, 7.024], [3.897, 5.916, 11.789], [5.68, 6.065, 9.763], [2.583, 8.949, 11.465], [9.264, 9.726, 7.298], [2.659, 6.274, 12.793], [10.345, 4.987, 17.582], [1.624, 3.633, 7.124], [2.124, 9.859, 15.998], [1.093, 8.264, 11.596], [5.227, 0.574, 5.862], [5.451, 3.841, 11.15], [0.638, 4.596, 6.259], [9.666, 6.239, 16.793], [5.017, 7.252, 7.475], [4.084, 1.11, 15.562], [7.95, 6.779, 12.031], [9.304, 4.631, 8.152], [4.519, 5.859, 5.326], [5.155, 7.275, 5.849], [0.322, 10.137, 7.343], [6.416, 9.762, 15.33], [3.108, 10.32, 13.576], [6.736, 7.377, 5.465], [0.235, 8.172, 18.037], [4.384, 8.617, 5.428], [4.37, 9.854, 7.974], [8.527, 0.524, 14.362], [9.733, 3.614, 10.61], [9.443, 4.052, 12.169], [8.979, 3.137, 6.002], [7.423, 5.762, 21.708], [10.008, 3.449, 9.037], [6.125, 1.115, 12.569], [1.376, 6.67, 11.836], [3.701, 2.932, 25.154], [1.848, 6.938, 22.199], [8.944, 1.521, 24.669], [3.703, 1.559, 26.628], [1.954, 4.05, 24.852], [4.023, 3.078, 23.007], [0.202, 2.935, 25.149], [0.826, 3.217, 19.452], [8.74, 1.526, 22.433], [6.813, 3.996, 19.12], [5.45, 1.521, 24.668], [3.699, 6.819, 26.599], [7.334, 4.776, 16.412], [0.202, 8.007, 22.982], [8.86, 8.398, 21.162], [1.956, 9.306, 24.84], [5.563, 6.863, 22.482], [5.377, 6.248, 18.256], [7.202, 4.38, 26.672], [6.938, 0.206, 22.095], [3.698, 4.377, 26.674], [0.205, 8.189, 25.12], [5.45, 5.528, 26.238], [8.95, 4.046, 24.857], [2.948, 6.721, 17.499], [3.708, 9.615, 26.658], [8.955, 0.265, 26.246], [7.175, 9.468, 20.463], [5.45, 4.047, 24.862], [0.204, 4.38, 26.667], [7.204, 8.186, 25.124], [6.6, 5.878, 19.756], [0.201, 6.819, 26.592], [5.447, 6.774, 24.646], [7.168, 2.624, 23.056], [8.91, 6.833, 22.528], [5.459, 9.304, 24.843], [1.954, 6.779, 24.642], [7.679, 7.706, 16.157], [0.72, 5.774, 18.786], [7.199, 1.561, 26.63], [0.206, 9.617, 26.658], [0.204, 1.56, 26.619], [2.001, 0.87, 22.678], [3.706, 8.187, 25.122], [7.199, 6.82, 26.601], [2.165, 2.961, 17.841], [4.953, 5.216, 21.248], [3.297, 3.839, 19.4], [7.753, 9.267, 18.455], [8.946, 6.776, 24.643], [7.208, 9.616, 26.663], [1.796, 9.665, 21.597], [0.577, 1.534, 17.538], [0.36, 10.485, 19.535], [1.953, 5.528, 26.231], [3.193, 1.137, 18.27], [7.199, 2.933, 25.155], [0.144, 2.66, 23.046], [7.67, 0.161, 16.598], [8.951, 5.527, 26.233], [3.698, 7.581, 22.872], [7.161, 7.929, 23.097], [5.457, 0.265, 26.247], [1.958, 1.523, 24.667], [0.601, 3.775, 21.448], [8.954, 9.304, 24.841], [1.957, 0.265, 26.244], [8.877, 0.286, 20.675], [5.426, 1.454, 22.588], [6.136, 8.09, 14.465], [2.96, 7.633, 13.639], [7.168, 2.115, 13.882], [8.813, 7.805, 17.479], [9.202, 3.89, 18.036], [3.842, 0.305, 22.824], [0.712, 7.824, 20.52], [5.008, 6.947, 15.636], [8.196, 6.781, 18.885], [2.232, 2.371, 21.386], [2.943, 2.62, 12.426], [1.531, 1.6, 14.78], [10.482, 9.527, 21.1], [5.434, 2.948, 17.098], [8.045, 1.591, 18.196], [1.853, 7.28, 18.898], [5.053, 2.427, 20.822], [2.35, 4.918, 21.88], [5.132, 10.15, 19.99], [0.968, 4.192, 16.787], [9.078, 9.662, 13.122], [0.126, 8.545, 10.311], [10.436, 5.592, 22.039], [7.231, 3.419, 17.429], [7.956, 7.912, 13.303], [4.387, 10.26, 18.384], [10.39, 0.162, 22.624], [9.454, 9.625, 16.651], [0.166, 3.709, 13.121], [7.588, 2.12, 15.888], [4.686, 8.65, 17.535], [6.467, 6.144, 12.215], [2.457, 9.091, 18.64], [3.816, 3.717, 21.146], [9.089, 5.668, 12.166], [2.893, 6.893, 20.284], [9.268, 2.804, 20.921], [9.752, 1.974, 19.111], [8.742, 10.163, 11.274], [0.886, 10.052, 17.506], [5.772, 0.458, 17.579], [4.667, 2.122, 11.748], [1.903, 3.333, 13.929], [6.054, 7.756, 20.7]]}, "structure_after_r2SCAN": {"cell_angstrom": [10.5, 10.5, 32.0], "elements": "Si O Si Si Si O O Si O O Si O O O O O Si O Si O O O O Si O Si Si O O O O Si O O O Si Si Si O O O Si Si Si Si O Si O O O O O O Si O O Si O O O O O O O O O Si O O Si O O Hf Hf O O O O Hf O Hf O O O O O O O Hf O O O O Hf Hf O O O Hf Hf O O Hf Hf O O O Hf O O O O O O O Hf Hf O Hf O O O O O O O O Hf O Hf O Hf Hf O O Hf O Hf O Hf O Hf Hf O Sn W O O O O O O O O W O O W O O O O Sn O O W O W O O O O O O O W O O O Sn O Sn O Sn Sn O", "tags": "000101000001100001110101011000110100001110110110101011000011010011101011212221211122111211212222122122212211221122212211112211121211211221221111111111111111111111111111111111111111111111", "positions_angstrom": [[4.517, 4.554, 6.317], [3.075, 4.313, 7.01], [4.161, 9.939, 6.334], [2.854, 0.395, 14.607], [8.043, 7.101, 6.4], [4.231, 0.788, 10.366], [4.951, 3.144, 5.66], [3.866, 0.668, 8.815], [1.1, 3.578, 8.677], [8.564, 9.489, 8.766], [5.426, 1.963, 6.677], [5.599, 3.046, 14.118], [0.583, 8.767, 12.748], [9.339, 2.092, 8.405], [1.422, 2.11, 6.57], [8.844, 5.83, 5.803], [1.598, 0.598, 7.15], [8.134, 3.38, 12.607], [3.613, 8.931, 12.467], [8.282, 7.504, 10.546], [9.036, 8.365, 6.462], [2.283, 5.301, 13.894], [6.899, 2.22, 7.243], [4.734, 2.57, 15.376], [2.257, 0.732, 8.629], [5.421, 5.355, 11.203], [9.1, 8.863, 10.136], [7.51, 6.721, 7.897], [4.508, 1.939, 8.031], [8.569, 0.456, 6.508], [3.362, 3.363, 15.724], [4.695, 6.729, 16.668], [5.689, 4.797, 7.424], [5.204, 8.671, 12.485], [2.621, 10.382, 6.115], [6.006, 6.187, 8.196], [9.541, 4.578, 6.519], [8.461, 1.982, 7.024], [4.032, 5.792, 11.868], [5.707, 6.052, 9.771], [2.692, 8.852, 11.113], [9.264, 9.726, 7.298], [2.721, 6.254, 12.71], [10.473, 4.654, 17.009], [1.624, 3.633, 7.124], [2.382, 9.662, 15.565], [1.226, 8.155, 11.344], [5.227, 0.574, 5.862], [5.534, 3.769, 11.076], [0.638, 4.596, 6.259], [9.796, 5.896, 16.216], [5.017, 7.252, 7.475], [4.261, 1.022, 15.162], [8.123, 6.656, 11.895], [9.304, 4.631, 8.152], [4.519, 5.859, 5.326], [5.155, 7.275, 5.849], [0.322, 10.137, 7.343], [6.607, 9.46, 14.907], [3.231, 10.352, 13.142], [6.736, 7.377, 5.465], [0.402, 7.827, 17.448], [4.384, 8.617, 5.428], [4.37, 9.854, 7.974], [8.693, 0.437, 14.112], [9.823, 3.532, 10.612], [9.55, 3.974, 12.145], [8.979, 3.137, 6.002], [7.56, 5.557, 21.223], [10.008, 3.449, 9.037], [6.159, 1.012, 12.335], [1.534, 6.58, 11.617], [3.866, 2.739, 24.615], [2.025, 6.723, 21.669], [9.109, 1.328, 24.13], [3.868, 1.366, 26.089], [2.119, 3.857, 24.313], [4.21, 2.882, 22.47], [0.367, 2.742, 24.61], [0.941, 2.87, 18.951], [8.933, 1.346, 21.905], [7.021, 3.737, 18.771], [5.614, 1.328, 24.129], [3.864, 6.626, 26.06], [7.427, 4.542, 16.027], [0.343, 7.793, 22.442], [9.014, 8.227, 20.648], [2.121, 9.113, 24.301], [5.737, 6.676, 21.938], [5.523, 5.903, 17.757], [7.366, 4.187, 26.133], [7.154, 0.032, 21.494], [3.863, 4.184, 26.135], [0.369, 7.996, 24.581], [5.614, 5.335, 25.699], [9.115, 3.854, 24.318], [3.099, 6.394, 16.974], [3.872, 9.422, 26.119], [9.119, 0.072, 25.707], [7.362, 9.27, 19.876], [5.614, 3.854, 24.323], [0.368, 4.187, 26.128], [7.369, 7.993, 24.585], [6.76, 5.636, 19.258], [0.366, 6.626, 26.053], [5.612, 6.582, 24.107], [7.335, 2.414, 22.525], [9.069, 6.62, 22.0], [5.624, 9.111, 24.304], [2.118, 6.586, 24.103], [7.702, 7.317, 15.738], [0.886, 5.412, 18.19], [7.364, 1.368, 26.09], [0.37, 9.424, 26.119], [0.368, 1.368, 26.08], [2.212, 0.572, 22.169], [3.87, 7.994, 24.583], [7.364, 6.627, 26.062], [2.248, 2.56, 17.397], [5.104, 4.997, 20.706], [3.38, 3.547, 18.899], [7.992, 9.028, 17.908], [9.11, 6.583, 24.104], [7.373, 9.423, 26.124], [2.011, 9.285, 21.18], [0.543, 1.143, 17.149], [0.658, 9.973, 19.044], [2.118, 5.335, 25.692], [3.263, 0.817, 17.809], [7.364, 2.74, 24.616], [0.263, 2.485, 22.528], [7.816, -0.087, 16.137], [9.116, 5.334, 25.694], [3.871, 7.361, 22.347], [7.326, 7.741, 22.564], [5.621, 0.072, 25.708], [2.122, 1.33, 24.128], [0.761, 3.554, 20.939], [9.119, 9.112, 24.302], [2.122, 0.072, 25.705], [9.147, 0.143, 20.069], [5.627, 1.248, 22.037], [6.197, 7.827, 13.971], [3.07, 7.696, 13.393], [7.282, 1.978, 13.565], [8.953, 7.448, 16.919], [9.337, 3.591, 17.544], [4.06, 0.077, 22.313], [0.847, 7.486, 19.986], [5.114, 6.63, 15.135], [8.378, 6.513, 18.388], [2.382, 2.117, 20.924], [3.044, 2.73, 12.601], [1.694, 1.506, 14.744], [10.702, 9.229, 20.598], [5.526, 2.733, 16.807], [8.055, 1.321, 17.812], [2.004, 6.962, 18.358], [5.197, 2.191, 20.274], [2.507, 4.69, 21.356], [5.267, 9.875, 19.473], [1.012, 3.77, 16.158], [9.324, 9.472, 13.059], [0.186, 8.429, 10.132], [10.59, 5.361, 21.55], [7.322, 3.182, 17.041], [8.167, 7.782, 13.137], [4.498, 9.936, 17.878], [10.59, -0.044, 22.068], [9.585, 9.224, 15.972], [0.165, 3.505, 13.165], [7.637, 1.91, 15.552], [4.878, 8.304, 17.097], [6.606, 6.087, 12.184], [2.62, 8.748, 18.09], [3.973, 3.492, 20.624], [9.284, 5.596, 12.107], [3.057, 6.61, 19.746], [9.382, 2.673, 20.436], [9.773, 1.725, 18.671], [8.846, 9.996, 11.26], [0.992, 9.705, 16.947], [5.85, 0.16, 17.054], [4.648, 2.122, 11.746], [1.893, 3.4, 14.076], [6.257, 7.56, 20.153]]}, "run_times": ["melt and quench of 2 cells with the learned potential PET-MAD, 64 runs (186 atoms): 2,515 to 9,291 s each on 4 vCPUs (AMD EPYC, Intel Xeon).", "r²SCAN relaxation, 127 runs (186 atoms): 167 to 864 s each on 16 vCPUs (AMD EPYC, Intel Xeon).", "HSE06 single point, 4 runs (186 atoms): 613 to 890 s each on 16 vCPUs (AMD EPYC)."]}